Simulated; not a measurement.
{"formula": "Y8In2Ga", "space_group": "C2/m", "property": "magnetic moments under pressure", "method": {"name": "r²SCAN, from cells of slightly less and more volume with the shape and atoms relaxed, at 0 K", "program": "dft", "known_error": "In our tests of r²SCAN on three strongly magnetic metals, the net moment's fall with pressure was within 12% of the measured one in two of them, but three times too small in YFe₂, and in 29 crystals whose d ln m/d ln V was 1 or more, another meta-GGA found no magnetic order in half, and typically differed by a factor of two in the rest."}, "caution": "The crystal's structure or ground state is in some doubt; see the notes after the results.", "structure": {"cell": {"a": 19.11, "b": 5.175, "c": 6.765, "beta": 106.86}, "sites": [["Y", "4i", 0.0907, 0, 0.4574], ["Y", "4i", 0.1536, 0, 0.9869], ["Y", "4i", 0.2885, 0, 0.6844], ["Y", "4i", 0.4812, 0, 0.2202], ["In", "4i", 0.3218, 0, 0.2573], ["Ga", "2a", 0, 0, 0]], "relaxed_in": "r²SCAN", "starting_structure": "a calculated one from the Alexandria database"}, "values": {"log_moment_slope_with_log_volume": 11.1, "hydrostatic_bulk_modulus_GPa": 45.8}, "ground_state": {"method": "r²SCAN", "program": "dft", "energy_above_hull_meV_per_atom": 78, "magnetic_order": "ferromagnetic", "kind_of_order_is_decided_in_this_method": false}, "notes_on_the_results": {"notes": ["With 2% less and more volume (steps of 0.02 in ln V), and the shape and atoms relaxed, in the same magnetic order, the pressure changes by +0.94 and −0.89 GPa, which is a bulk modulus of 45.8 GPa. Each 1% of volume changes a by 0.46%, b by 0.17% and c by 0.28%, and the angles too.", "The integral of the spin density's size, which is 0.15 μB per atom, changes by −27.05% when squeezed and by +17.42% when stretched, so d ln m/d ln V is 11.12. The net moment changes by −0.409 and +0.252 μB per formula unit.", "The remaining notes are on the crystal's structure and ground state.", "The magnetic order is undecided, since the lowest states are too close to rank with confidence. DFT often gives a metal weak moments that the real one lacks, so this one's may not be real."]}, "run_times": {"this_property": ["r²SCAN relaxation in a fixed cell, 9 runs (11 atoms, 288 k-points, spin-polarised): from 66 s (3 steps) to 6.4 min (4 steps) on 16 vCPUs, summing to 28 min."]}}